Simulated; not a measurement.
{"formula": "La2Si2I", "space_group": "Imma", "property": "relaxed structure and formation energy", "method": {"name": "r²SCAN+rVV10", "program": "dft"}, "notes": ["A learned potential took the relaxation's first steps, and DFT finished it. No distortion of lower symmetry was looked for, except any that an order of spins or orbitals brings, so the crystal may be unstable against one.", "The values with spin–orbit coupling rest on a further run, with no atom moved. All the others leave it out.", "The hull is built from a list of measured and predicted phases of these elements, in the same method. Most of those were relaxed by a learned potential and then loosely by DFT, which in a few left the potential's cell as it was.", "The states at the Fermi level are averaged over about 0.1 eV.", "The formation energy is relative to double hcp La, diamond Si and solid I₂.", "Our list of phases has no other structure of this formula, so none was compared."], "values": {"formation_energy_eV_per_atom": -1.085, "energy_above_hull_meV_per_atom": 33, "cohesive_energy_eV_per_atom": 4.99, "band_gap_eV": 0.0, "states_at_fermi_level_per_eV_per_atom": 0.27, "unenhanced_sommerfeld_coefficient_mJ_per_K2_per_mol_of_atoms": 0.64, "density_g_per_cm3": 5.22, "volume_Å3_per_atom": 29.3, "magnetic_order": "none", "formation_energy_with_spin_orbit_eV_per_atom": -1.081, "band_gap_with_spin_orbit_eV": 0.0, "states_at_fermi_level_with_spin_orbit_per_eV_per_atom": 0.27, "dimensions_of_bonding": 3, "is_polar": false, "nearest_neighbours_Å": {"Si–Si": 2.4, "La–Si": 3.07, "La–I": 3.4}, "neighbours": {"La": "6 Si (4 at 3.07 and 2 at 3.22 Å), 2 I at 3.40 Å and 6 La (2 at 3.94, 2 at 4.06 and 2 at 4.17 Å)", "Si": "2 Si at 2.40 Å (110° apart) and 6 La (4 at 3.07 and 2 at 3.22 Å)", "I": "4 La at 3.40 Å [ILa₄ square, angles 76 to 104°]"}, "lowest_mixture_of_other_formulas": [{"formula": "La5Si5I3", "space_group": "C2/m", "share_of_atoms": 0.867, "formation_energy_eV_per_atom": -1.164, "structure_is_from": "the Materials Project"}, {"formula": "LaSi", "space_group": "Cmcm", "share_of_atoms": 0.133, "formation_energy_eV_per_atom": -0.824, "structure_is_from": "the Materials Project"}], "energy_above_that_mixture_meV_per_atom": 33}, "structure": {"cell": {"a": 8.344, "b": 17.814, "c": 3.943}, "sites": [["La", "8g", 0.25, 0.0995, 0.25], ["Si", "8h", 0, 0.0385, 0.75], ["I", "4e", 0, 0.25, 0.2423]], "relaxed_in": "r²SCAN+rVV10", "before_relaxation": {"source": "a calculated one from the Alexandria database", "space_group": "Imma", "cell": {"a": 8.325, "b": 17.88, "c": 3.99}, "sites": [["La", "8g", 0.25, 0.0985, 0.25], ["Si", "8h", 0, 0.0381, 0.7499], ["I", "4e", 0, 0.25, 0.2409]]}}, "notes_on_the_results": {"notes": ["The relaxed crystal is itself among the listed phases, one from Alexandria.", "No lower state came from starting with parallel spins.", "Its electrons could fill whole bands, but these overlap the next by at least 0.97 eV."], "on_the_method": {"known_error": "On compounds with a large volume per atom in our tests, it missed measured formation enthalpies by 0.06 eV per atom and volumes by 1.7% on average. Its competing phases and elements may have used any of our builds. Put on one zero, their energies agreed within 0.13 meV per atom in nine of ten, but about one magnetic run in fifty ended in another state."}}, "run_times": {"relaxation_and_ground_state": ["The learned potential PET-MAD, first guess at the structure, which DFT may not use (10 atoms): 11 s on 4 vCPUs (Intel Xeon).", "r²SCAN+rVV10 single point, 2 runs (10 atoms): 6 s (135 k-points, light settings) and 8 s (40 k-points, spin-polarised) on 4 vCPUs (AMD EPYC).", "r²SCAN+rVV10 single point, 2 runs (10 atoms, 135 k-points, spin-polarised, light settings): 9 to 10 s each on 16 vCPUs (Intel Xeon).", "r²SCAN+rVV10 relaxation, 2 runs (10 atoms): 18 s (135 k-points, 14 steps) and 29 s (320 k-points, 6 steps) on 16 vCPUs.", "r²SCAN+rVV10 single point with band energies (10 atoms, 160 k-points, bands at 158 k-points): 15 s on 16 vCPUs (Intel Xeon).", "r²SCAN+rVV10 single point with density of states (10 atoms, 80 k-points, 640-point k-mesh for the density of states): 11 s on 16 vCPUs (Intel Xeon).", "r²SCAN+rVV10+SOC single point with density of states (10 atoms, 80 k-points, 640-point k-mesh for the density of states): 23 s on 16 vCPUs (AMD EPYC).", "Together these used 32 vCPU-minutes."]}}